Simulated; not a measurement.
{"formula": "Cs2Pt", "space_group": "P6_3/mmc", "property": "Seebeck coefficient against doping and temperature", "of": {"carriers": "electrons"}, "method": {"name": "Boltzmann equation at a constant relaxation time, on r²SCAN's bands with spin–orbit coupling", "program": "The DFT code and BoltzTraP2 26.3.1", "known_error": "In our only tests with gaps over 1 eV in r²SCAN, on three oxides and TiCoSb, whose gaps reach 2.2 eV, it fell short of all 14 measured coefficients, typically by a third."}, "notes": ["BoltzTraP2 interpolated the bands from 325 k-points that symmetry leaves distinct, and misses further points near the edges by about 3 meV.", "Each mass is that of one parabolic band with as many electrons and the same conductivity or Seebeck coefficient.", "The values without an axis are for grains of all orientations side by side.", "While one sign of carrier conducts, the coefficient depends on how the relaxation time changes with energy, and not on its length. The second set of values has scattering in proportion to the density of states, which in doped crystals missed measurements by more, nearly always falling short, and sometimes had the wrong sign.", "The highest power factor is sought among the dopings of 10¹⁷ to 10²¹ per cm³ that give the coefficient the carriers' own sign, and leave the Fermi level within 0.5 eV of the gap.", "Doping only moves the Fermi level in the static crystal's bands, which is crude at 10²¹ per cm³. Phonon drag and polarons are left out, and whether the crystal can be so doped or so heated isn't calculated.", "The remaining notes are on the crystal's structure and ground state.", "A real form can lie above another if it is made at high pressure or temperature. DFT can also misrank two forms, as r²SCAN puts rutile above anatase, and hcp Co above bcc.", "In an intermetallic compound, boride, carbide or silicide of a transition metal, the gap in r²SCAN can be too wide as well as too narrow.", "With spin–orbit coupling a gap in r²SCAN is usually too narrow, so it needn't be nearer the real one than the gap without."], "caution": "Some of these results are doubtful; see the notes after them.", "values": {"net_doping_per_cm3": [1e+18, 1e+19, 1e+20, 1e+21], "seebeck_coefficient_microvolt_per_K": {"300 K": [-670, -472, -274, -90], "600 K": [-734, -536, -338, -144], "900 K": [-767, -570, -372, -175]}, "seebeck_coefficient_with_scattering_by_density_of_states_microvolt_per_K": {"300 K": [-648, -450, -255, -72], "600 K": [-710, -512, -314, -118], "900 K": [-743, -545, -347, -150]}, "seebeck_coefficient_by_axis_microvolt_per_K": {"a": {"300 K": [-671, -473, -275, -90], "600 K": [-736, -538, -340, -147], "900 K": [-771, -574, -376, -180]}, "c": {"300 K": [-670, -471, -274, -90], "600 K": [-733, -535, -337, -142], "900 K": [-765, -568, -370, -172]}}, "conductivity_over_relaxation_time_1e18_per_ohm_m_s": {"300 K": [0.048, 0.48, 4.8, 44], "600 K": [0.043, 0.43, 4.3, 40], "900 K": [0.039, 0.38, 3.8, 35]}, "conductivity_over_relaxation_time_by_axis_1e18_per_ohm_m_s": {"a": {"300 K": [0.026, 0.26, 2.6, 24], "600 K": [0.024, 0.24, 2.4, 22], "900 K": [0.022, 0.21, 2.1, 20]}, "c": {"300 K": [0.091, 0.91, 9.0, 84], "600 K": [0.082, 0.82, 8.1, 76], "900 K": [0.073, 0.72, 7.1, 66]}}, "undoped_seebeck_coefficient_microvolt_per_K": {"900 K": -898}, "undoped_seebeck_coefficient_with_scattering_by_density_of_states_microvolt_per_K": {"900 K": -930}, "undoped_seebeck_coefficient_by_axis_microvolt_per_K": {"a": {"900 K": -865}, "c": {"900 K": -918}}, "undoped_conductivity_over_relaxation_time_1e18_per_ohm_m_s": {"900 K": 0.0037}, "undoped_conductivity_over_relaxation_time_by_axis_1e18_per_ohm_m_s": {"a": {"900 K": 0.0021}, "c": {"900 K": 0.007}}, "undoped_carriers_of_each_sign_per_cm3": {"900 K": 9.4e+16}, "fermi_level_above_the_conduction_band_bottom_eV": {"300 K": [-0.14, -0.08, -0.02, 0.08], "600 K": [-0.33, -0.21, -0.09, 0.06], "900 K": [-0.54, -0.36, -0.18, 0.02]}, "conductivity_mass_in_electron_masses": {"300 K": [0.59, 0.59, 0.59, 0.64], "600 K": [0.65, 0.65, 0.66, 0.7], "900 K": [0.74, 0.74, 0.74, 0.8]}, "seebeck_mass_in_electron_masses": {"300 K": [3.9, 3.9, 3.9, 3.2], "600 K": [3.2, 3.2, 3.2, 2.9], "900 K": [2.8, 2.8, 2.8, 2.6]}, "highest_power_factor_over_relaxation_time_1e10_W_per_m_K2_s": {"300 K": 47, "600 K": 86, "900 K": 110}, "doping_at_that_power_factor_per_cm3": {"300 K": 4e+20, "600 K": 7e+20, "900 K": 9e+20}, "seebeck_coefficient_at_that_power_factor_microvolt_per_K": {"300 K": -168, "600 K": -175, "900 K": -182}, "gap_of_these_bands_eV": 1.58}, "structure": {"cell": {"a": 5.776, "c": 7.898}, "sites": [["Cs", "2a", 0, 0, 0], ["Cs", "2c", "1/3", "2/3", 0.25], ["Pt", "2d", "1/3", "2/3", 0.75]], "relaxed_in": "r²SCAN", "starting_structure": "a calculated one from the Materials Project"}, "ground_state": {"method": "r²SCAN", "program": "dft", "energy_above_hull_meV_per_atom": 66, "magnetic_order": "none"}, "notes_on_the_results": {"notes": ["The bands have a gap of 1.58 eV, against a gap of 2.04 eV without spin–orbit coupling.", "Within 0.3 eV of their bottom, the conduction bands have minima at a point near k = (0.28, 0, 0.46) (2 valleys), at Γ (one valley, 0.01 eV higher), at M (3 valleys, 0.15 eV higher) and at Γ (one valley, 0.18 eV higher). Here k is in the reciprocal axes of the conventional cell. Valleys with a barrier of under 15 meV between them count as one.", "The undoped values hang on the gap, and the coefficient above all on the assumption that electrons and holes have the same relaxation time. At 900 K they hold only for a perfect crystal, since a real one's defects can outnumber so few carriers. At 900 K the coefficient can be tens of μV/K off, since the sums count no state over 18 kT from the Fermi level. At 300 and 600 K the gap is too wide for the sums to give them.", "The remaining notes are on the crystal's structure and ground state.", "Another structure of this formula, one from our own calculations in space group Pnma, lies 35 meV per atom below the crystal."]}, "run_times": {"this_property": ["r²SCAN+SOC single point with band energies, 4 runs (6 atoms, 48 k-points): from 9 s (bands at 24 k-points) to 20 s (bands at 116 k-points) on 16 vCPUs (AMD EPYC), summing to 61 s.", "BoltzTraP2, band interpolation and Boltzmann transport (6 atoms, 14 bands, 325 irreducible k-points): 25 s on 4 vCPUs (AMD EPYC).", "BoltzTraP2, band interpolation and search for valleys (6 atoms, 14 bands, 325 irreducible k-points): 20 s on 4 vCPUs (AMD EPYC).", "Together these used 19 vCPU-minutes."]}}